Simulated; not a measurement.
{"formula": "Ba2FeWO6", "space_group": "Immm", "property": "refractive index and optical absorption", "method": {"name": "r²SCAN+U by independent particles, moved to HSE06's gap, without excitons, local fields, phonons or spin–orbit coupling", "program": "dft", "known_error": "We have no test on magnets, and in our tests on 54 other crystals with direct gaps over 1.2 eV, it missed the refractive index measured below the gap by 3% on average."}, "notes": ["In a magnet one shift for all transitions is crude, and those within an ion's own shell, which colour many such crystals, are missing. If p, d or f levels of W form a band edge, spin–orbit coupling mixes them, which can brighten a weak or forbidden transition, though not one that parity forbids.", "The onsets share the error of HSE06's gap. In our tests on 44 magnetic insulators of 3d metals, HSE06 missed the measured gap, mostly an edge of absorption, by 0.7 eV on average, and was usually too wide.", "The remaining notes are on the crystal's structure and ground state.", "In our tests on oxides, the gap in r²SCAN with a U missed measured ones by 0.5 eV on average, and was about as often too wide as too narrow.", "r²SCAN+U can choose the wrong magnetic order, or give one to a crystal that really has none.", "With a U, an order of the d orbitals can distort a crystal far more than it really does."], "caution": "Some of these results are doubtful; see the notes after them.", "structure": {"cell": {"a": 5.702, "b": 5.781, "c": 8.249}, "sites": [["Ba", "4i", 0, 0, 0.2481], ["Fe", "2b", 0, 0.5, 0.5], ["W", "2d", 0.5, 0, 0.5], ["O", "4j", 0.5, 0, 0.2664], ["O", "8n", 0.2391, 0.2638, 0]], "relaxed_in": "r²SCAN+U (U = 2.5 eV on Fe and 3 eV on W)", "starting_structure": "a measured one from the Crystallography Open Database"}, "values": {"refractive_index_at_long_wavelengths": 2.24, "electronic_permittivity": 5.0, "refractive_index_at_589_nm": 2.4, "refractive_index_at_589_nm_by_polarisation": {"along a": 2.39, "along b": 2.35, "along c": 2.44}, "abbe_number": null, "onset_of_direct_absorption_at_1_per_μm_eV": 2.4, "onset_above_band_gap_eV": 0.46, "onset_of_direct_absorption_at_10_per_μm_eV": 2.83, "direct_absorption_at_589_nm_per_μm": 0.0051, "efficiency_of_an_ideal_solar_cell_0.5_μm_thick_by_direct_absorption_percent": 10.4}, "ground_state": {"method": "r²SCAN+U", "program": "dft", "energy_above_hull_meV_per_atom": 0, "magnetic_order": "antiferromagnetic"}, "notes_on_the_results": {"notes": ["Every transition is moved up by 0.35 eV, which makes the least direct gap 1.94 eV, as in HSE06. That is also its band gap.", "The transition across r²SCAN+U's least direct gap is forbidden or nearly so: its Kane energy 2|p|²/m is under 0.01 eV. The first transition at that point whose mean Kane energy is 1 eV or more lies 2.60 eV higher.", "Direct absorption that is under 1 per μm, but can still matter in a thick piece, begins at the least direct gap of 1.94 eV.", "The polarisations' onsets lie close together: their spread, from where one reaches 1 per μm to where all do, is 0.05 eV.", "Up to 9 eV, the mean ε₂, smoothed, has peaks of 1.8 at 2.9 eV, 7.5 at 5.5 eV and 1.9 at 6.8 eV.", "Light of 589 nm lies above the direct gap, so the index there is the real part of a complex one, which we haven't tested and which can change fast with the wavelength. The mean index rises by 0.1580 from 656 to 486 nm, for an Abbe number of 8.8, which doesn't count, since the crystal absorbs at or near those wavelengths.", "Sunlight (AM1.5G) offers 15.9 mA/cm² above the band gap of 1.94 eV, of which a film 500 nm thick on a mirror, with no reflection at its front, absorbs 7.0. With only the radiative loss of a perfect absorber with that gap, a film's efficiency would be 10.4%.", "The order of its spins splits polarisations that the given structure makes alike, so the spread of the onsets is unsure, and the birefringence may owe something to that order.", "The remaining notes are on the crystal's structure and ground state.", "The crystal's structure is within 0.1 Å of space group Fm-3m.", "The crystal's relaxation began in space group Fm-3m with 10 atoms in the primitive cell, and didn't keep that symmetry.", "The lowest calculated mixture of competing phases rests on the fitted energy of Fe, with which that metal's compounds are usually off by 0.1 eV for each of its atoms, and seldom by over 0.3. Alloys and other metal-rich compounds of Fe are left out in r²SCAN+U, and one of them might lower the mixture."]}, "run_times": {"this_property": ["HSE06 single point with band energies, 2 runs (20 atoms, 24 k-points, bands at 1 k-point, spin-polarised): 2.5 to 9.9 min each on 16 vCPUs.", "PBEsol+U single point, 2 runs (20 atoms, 15 k-points, spin-polarised): 14 to 23 s each on 4 vCPUs (Intel Xeon).", "PBEsol+U search for the lowest filling of the orbitals (20 atoms, 15 k-points, spin-polarised, light settings): 51 s on 4 vCPUs (Intel Xeon).", "r²SCAN+U single point with independent-particle optics, 2 runs (20 atoms, 160 k-points, spin-polarised): 85 s (1 k-point for the optics, 69 empty bands) and 77 min (99 empty bands) on 16 vCPUs (AMD EPYC).", "Together these used 24 vCPU-hours."]}}